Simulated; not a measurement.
{"formula": "MgFeP4O12", "space_group": "C2/c", "property": "magnetic ground state among collinear orders", "method": {"name": "r²SCAN+U (U = 2.5 eV on Fe)", "program": "dft", "known_error": "On oxides and halides with a U in our tests, it told rightly whether a magnet has a net moment or is an antiferromagnet in 158 of 184, missed measured ordered moments by 0.3 μB on average, and gave an order to 10 of 11 that really have none. Its competing phases and elements may have used one too. Put on one zero, their energies agreed within 0.13 meV per atom in nine of ten, but about one magnetic run in fifty ended in another state."}, "notes": ["The moments are spins alone, and a site's is that within a sphere whose radius is about 0.4 of its atom's shortest bond.", "In our tests on oxides, the gap in r²SCAN with a U missed measured ones by 0.5 eV on average, and was about as often too wide as too narrow."], "caution": "Some of these results are doubtful; see the notes after them.", "values": {"magnetic_order": "antiferromagnetic", "kind_of_order_is_decided_in_this_method": true, "net_moment_μB_per_formula_unit": 0.0, "site_moments_μB": {"Fe": [3.46, -3.46]}, "list_of_orders": [{"order": "spins opposed in none of the Fe–Fe pairs at 5.60 Å, all at 6.51 Å and all at 7.24 Å", "energy_meV_per_magnetic_atom": -1.7}, {"order": "the ground state's order (spins opposed in all of the Fe–Fe pairs at 5.60 Å, all at 6.51 Å and none at 7.24 Å)", "energy_meV_per_magnetic_atom": -1.7}, {"order": "spins opposed in half of the Fe–Fe pairs at 5.60 Å, half at 6.51 Å and none at 7.24 Å", "energy_meV_per_magnetic_atom": -0.8}, {"order": "spins opposed in half of the Fe–Fe pairs at 5.60 Å, half at 6.51 Å and all at 7.24 Å", "energy_meV_per_magnetic_atom": -0.8}, {"order": "parallel spins", "energy_meV_per_magnetic_atom": 0}]}, "structure": {"cell": {"a": 11.86, "b": 8.301, "c": 10.035, "beta": 119.12}, "sites": [["Mg", "4e", 0, 0.5497, 0.25], ["Fe", "4c", 0.25, 0.25, 0], ["P", "8f", 0.01, 0.2392, 0.4784], ["P", "8f", 0.1965, 0.009, 0.6957], ["O", "8f", 0.0316, 0.379, 0.4044], ["O", "8f", 0.0436, 0.2638, 0.9143], ["O", "8f", 0.0787, 0.1113, 0.1501], ["O", "8f", 0.1428, 0.1426, 0.5647], ["O", "8f", 0.198, 0.4241, 0.8185], ["O", "8f", 0.2284, 0.0788, 0.8452]], "relaxed_in": "r²SCAN+U (U = 2.5 eV on Fe)", "starting_structure": "a calculated one from the Materials Project"}, "ground_state": {"method": "r²SCAN+U", "program": "dft", "energy_above_hull_meV_per_atom": 0}, "notes_on_the_results": {"notes": ["By their coarse meshes of k-points, the list's energies can be several meV off.", "Spins are opposed in all of the Fe–Fe pairs at 5.60 Å and in all at 6.51 Å. The spins form alternating (001) layers, 4.4 Å apart.", "This is the lowest state found from seven collinear starts. The list's distances and energies, per Fe, are from rougher runs with fewer k-points, on the structure relaxed from parallel spins. With the full k-points, and relaxed only where that promised a gain, this state lies 1.7 meV per Fe below parallel spins. Relaxing this order promised next to no gain, so its structure is the one to which the parallel start relaxed. The list leaves out further states, from 0.0 up.", "The electrons with a U may settle in several states, and this is the lowest that a search found in this cell."]}}